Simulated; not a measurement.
{"material": "amorphous SiO₂/largely crystalline HfO₂ with an oxide layer of 75% V and 25% Lu", "family": "dipole layers between amorphous silica and largely crystalline hafnia", "design": {"dopant": "Lu", "codopant": "V", "share": 75}, "added_cations_1e14_per_cm2": {"Lu": 1.81, "V": 5.44}, "method": "Learned potentials made this structure. NEP89 quenched the two films, and PET-MAD relaxed them, and then, with every mass set to 25 u, melted the middle of the stack at 5000 K, held it at 3200 K for 4.5 ps, cooled it to 1400 K in 9 ps and then to 100 K, and relaxed it. r²SCAN at 500 eV (PAW, Γ point, dipole correction) then relaxed it for up to 12 steps, towards 0.12 eV/Å. Atoms tagged 0 stayed where the potentials put them, and those tagged 2 moved as one body. The undoped stacks' and crystalline oxides' values were calculated beforehand in the DFT code, with the same PAW files. A threshold shift is the vacuum step of a blank, which is the same stack with a layer of HfO₂, less this stack's.", "check_against_measurements": "This method missed its check: for six elements, differences between mean shifts were 0.32 V off, where 0.25 was allowed and predicting no change gives 0.44. That supports a large change's direction, and not its size. The other quantities are unchecked. No measured shift was compared for Lu. No measured shift was compared for V.", "limits": "There is no silicon channel, gate metal or fixed charge, and the layer was put at the interface by hand. The potentials have no explicit long-range electrostatics. PET-MAD's energies favour large dipoles more than r²SCAN's do, so it probably exaggerates differences between layers. The slab's free faces can set its gap. The melt's height is fixed by an assumed volume for each oxide, which the added thickness mostly repeats.", "note": "This is one small glass. Its step scatters from glass to glass by 0.6 to 1.2 V, depending on the layer, so only the mean of many is a prediction. A state's shares are as the DFT code divides it among the atoms, and another division would give other shares.", "zero_of_the_shifts": "The blank only adds HfO₂ to HfO₂, which should shift nothing, yet its vacuum step lies 0.26 ± 0.05 V from that of the stack with no layer, for an unknown cause. So the zero of these shifts is unsure by about that much, and those from the blank were mostly more negative than the measured ones. This layer's mean shift is negative from the blank and positive from the stack with no layer, so the calculation doesn't show which way it moves a threshold.", "threshold_shift_of_all_cells_V": {"mean": -0.112, "standard_error": 0.066, "cells": 127, "mean_from_the_stack_with_no_layer": 0.15}, "r2SCAN": {"vacuum_step_hafnia_less_silica_eV": -2.193, "slab_gap_eV": 1.322, "highest_filled_state_shares": {"Si": 0.03, "O": 0.88, "Hf": 0.0, "V": 0.01, "Lu": 0.07}, "lowest_empty_state_shares": {"Si": 0.01, "O": 0.24, "Hf": 0.01, "V": 0.74, "Lu": 0.0}, "threshold_shift_V": 0.41, "largest_force_left_eV_per_angstrom": 0.086, "dopants": {"Lu": {"effective_coordination_number": 4.86, "oxygen_bond_angstrom": 2.163, "share_of_its_oxygens_on_Si": 0.2, "share_of_its_oxygens_on_Hf": 0.3}, "V": {"effective_coordination_number": 3.85, "oxygen_bond_angstrom": 1.72, "share_of_its_oxygens_on_Si": 0.18, "share_of_its_oxygens_on_Hf": 0.41}}, "Si_O_Si_bridges": 45, "oxygens_on_one_Si": 6, "O_O_bonds": 0}, "structure_from_the_learned_potentials": {"cell_angstrom": [10.5, 10.5, 30.0], "elements": "Si Si Si O O Si O Si O O O O O Si O Si O Si O O O Si O O Si O O O O O Si Si Si O Si Si O Si O O O O Si O Si O O O O O Si Si O O O Si Si O O O Si O O Si O O O O O O O O O O Hf O Hf Hf Hf O O Hf O O O O O O Hf Hf O Hf Hf O O Hf Hf O O Hf Hf Hf O O O Hf O Hf O Hf Hf O O O O O Hf O O Hf O O O O O O O O O O Hf O O O O O Hf O O Hf O O O Hf O O O O V O O O O O Lu V O V O O O Lu V O V O V O O O", "tags": "01111111100001010101110111110010001100111110011111000000000100001001011121112222112112211221212212122121211122121112112211112121121122212122222111111111111111111111111111", "positions_angstrom": [[6.223, 4.49, 6.638], [6.209, 4.339, 9.715], [8.426, 2.496, 10.5], [4.262, 2.928, 12.368], [9.106, 7.313, 13.245], [1.218, 5.528, 10.854], [0.973, 5.009, 9.332], [6.282, 7.978, 14.893], [7.715, 7.405, 15.424], [4.187, 0.811, 5.988], [7.568, 8.087, 6.09], [6.368, 3.982, 8.166], [7.666, 4.291, 5.891], [4.722, 7.207, 12.395], [9.73, 7.758, 7.571], [4.655, 1.378, 12.125], [4.166, 2.169, 8.182], [7.487, 0.465, 12.175], [9.373, 4.705, 7.825], [6.122, 1.088, 12.784], [3.656, 0.4, 12.938], [2.741, 9.585, 12.841], [4.89, 8.663, 6.443], [1.758, 9.678, 14.165], [8.819, 8.356, 12.1], [6.863, 5.768, 9.97], [7.746, 7.869, 10.988], [6.964, 10.4, 10.754], [3.679, 10.112, 8.281], [10.27, 10.38, 7.298], [7.502, 0.166, 9.269], [9.988, 9.17, 8.312], [6.169, 7.696, 6.899], [6.127, 0.39, 8.463], [6.563, 7.336, 10.062], [3.945, 4.346, 11.648], [9.416, 6.224, 5.541], [9.2, 7.764, 6.036], [9.696, 3.397, 10.182], [2.385, 4.572, 11.45], [3.541, 8.171, 12.94], [10.136, 8.712, 11.2], [1.104, 8.588, 10.531], [8.571, 9.499, 8.989], [10.389, 3.931, 8.837], [5.169, 7.61, 10.889], [8.345, 1.536, 9.197], [7.021, 3.28, 10.625], [1.709, 7.094, 10.685], [8.236, 9.715, 12.859], [9.216, 4.729, 6.195], [3.746, 9.859, 6.661], [6.428, 7.874, 8.522], [5.076, 3.48, 6.033], [2.205, 9.547, 6.121], [0.645, 10.102, 5.965], [0.906, 2.618, 6.296], [0.977, 9.071, 8.932], [0.717, 1.18, 5.493], [4.675, 4.348, 10.2], [3.995, 2.358, 6.562], [5.842, 6.102, 6.6], [2.51, 2.918, 6.17], [4.596, 0.791, 8.944], [4.484, 1.016, 10.536], [0.59, 2.769, 7.916], [10.373, 3.712, 5.619], [2.021, 9.615, 11.394], [10.183, 8.895, 5.27], [5.95, 7.476, 13.444], [4.6, 10.14, 17.278], [4.464, 5.624, 12.518], [9.827, 4.609, 22.908], [4.591, 8.522, 20.874], [7.837, 4.87, 19.02], [9.888, 8.6, 18.853], [1.078, 0.474, 23.201], [6.327, 8.383, 24.298], [2.823, 3.136, 24.3], [6.327, 9.857, 22.908], [1.559, 5.037, 17.275], [9.922, 2.12, 20.493], [6.326, 1.884, 22.715], [1.122, 0.7, 20.901], [4.601, 6.016, 21.138], [4.575, 1.84, 24.673], [1.076, 1.845, 24.673], [4.502, 0.746, 21.066], [6.439, 2.178, 20.573], [9.826, 3.138, 24.3], [2.828, 9.859, 22.914], [9.779, 7.237, 20.538], [6.323, 3.135, 24.3], [9.962, 6.514, 16.203], [1.077, 7.093, 24.674], [9.83, 8.387, 24.302], [4.53, 9.996, 19.457], [2.827, 1.887, 22.715], [4.646, 2.475, 16.895], [4.576, 0.473, 23.2], [4.574, 5.721, 23.193], [8.071, 9.977, 19.288], [6.33, 7.133, 22.711], [4.543, 3.275, 20.962], [8.072, 1.84, 24.671], [1.0, 9.838, 19.286], [9.85, 5.657, 19.228], [2.853, 2.148, 20.673], [8.077, 7.09, 24.667], [1.076, 5.726, 23.197], [6.301, 7.376, 20.599], [1.072, 4.287, 24.727], [8.167, 0.796, 21.022], [2.979, 0.952, 18.939], [2.892, 5.976, 19.252], [4.575, 4.281, 24.721], [1.138, 4.726, 19.327], [1.073, 6.01, 21.047], [9.832, 1.889, 22.716], [2.827, 8.385, 24.3], [8.06, 4.195, 14.221], [7.984, 6.034, 20.993], [1.346, 5.608, 14.535], [8.261, 3.291, 20.394], [8.075, 4.282, 24.722], [1.176, 3.305, 20.876], [9.829, 9.859, 22.913], [10.163, 3.712, 15.707], [2.034, 2.227, 16.419], [6.326, 4.606, 22.908], [2.778, 7.422, 20.636], [0.971, 8.481, 20.806], [4.578, 7.088, 24.667], [2.825, 7.136, 22.713], [9.837, 7.139, 22.714], [10.038, 8.957, 15.663], [8.075, 5.721, 23.196], [8.031, 8.543, 20.674], [2.823, 4.609, 22.911], [8.076, 0.471, 23.2], [4.579, 9.53, 24.725], [8.075, 9.531, 24.726], [1.079, 9.535, 24.73], [4.57, 4.755, 19.565], [7.854, 9.405, 17.246], [6.358, 0.692, 19.218], [6.292, 9.58, 15.22], [6.097, 8.722, 18.825], [8.483, 3.489, 15.703], [10.469, 5.376, 11.807], [6.174, 3.556, 19.107], [2.983, 3.467, 18.896], [1.868, 7.772, 16.294], [9.762, 0.673, 18.958], [9.763, 5.448, 13.687], [8.71, 7.798, 16.778], [5.346, 7.646, 16.256], [1.125, 6.111, 16.08], [7.921, 4.315, 17.136], [6.096, 6.028, 19.101], [1.15, 10.338, 17.124], [10.446, 1.855, 16.989], [5.898, 9.193, 16.948], [8.5, 1.814, 16.048], [3.232, 2.217, 17.558], [2.798, 8.883, 19.127], [1.141, 9.244, 15.769], [8.095, 6.882, 17.966], [8.58, 1.644, 11.874], [0.006, 3.072, 18.708]]}, "structure_after_r2SCAN": {"cell_angstrom": [10.5, 10.5, 30.0], "elements": "Si Si Si O O Si O Si O O O O O Si O Si O Si O O O Si O O Si O O O O O Si Si Si O Si Si O Si O O O O Si O Si O O O O O Si Si O O O Si Si O O O Si O O Si O O O O O O O O O O Hf O Hf Hf Hf O O Hf O O O O O O Hf Hf O Hf Hf O O Hf Hf O O Hf Hf Hf O O O Hf O Hf O Hf Hf O O O O O Hf O O Hf O O O O O O O O O O Hf O O O O O Hf O O Hf O O O Hf O O O O V O O O O O Lu V O V O O O Lu V O V O V O O O", "tags": "01111111100001010101110111110010001100111110011111000000000100001001011121112222112112211221212212122121211122121112112211112121121122212122222111111111111111111111111111", "positions_angstrom": [[6.223, 4.49, 6.638], [6.249, 4.362, 9.711], [8.44, 2.496, 10.485], [4.305, 2.985, 12.365], [9.148, 7.34, 13.25], [1.261, 5.547, 10.805], [1.002, 4.999, 9.304], [6.425, 8.115, 14.891], [7.869, 7.631, 15.47], [4.187, 0.811, 5.988], [7.568, 8.087, 6.09], [6.368, 3.982, 8.166], [7.666, 4.291, 5.891], [4.804, 7.242, 12.436], [9.73, 7.758, 7.571], [4.715, 1.441, 12.107], [4.166, 2.169, 8.182], [7.521, 0.477, 12.161], [9.373, 4.705, 7.825], [6.178, 1.146, 12.767], [3.729, 0.455, 12.922], [2.83, 9.64, 12.779], [4.89, 8.663, 6.443], [1.794, 9.802, 14.058], [8.874, 8.379, 12.092], [6.946, 5.773, 9.962], [7.837, 7.874, 10.96], [6.991, 10.406, 10.75], [3.679, 10.112, 8.281], [10.27, 10.38, 7.298], [7.507, 0.173, 9.253], [9.988, 9.17, 8.312], [6.169, 7.696, 6.899], [6.127, 0.39, 8.463], [6.632, 7.34, 10.054], [3.988, 4.407, 11.654], [9.416, 6.224, 5.541], [9.2, 7.764, 6.036], [9.711, 3.399, 10.186], [2.426, 4.617, 11.443], [3.634, 8.238, 12.957], [10.214, 8.768, 11.249], [1.15, 8.607, 10.517], [8.571, 9.499, 8.989], [10.389, 3.931, 8.837], [5.27, 7.621, 10.934], [8.35, 1.543, 9.184], [7.038, 3.285, 10.623], [1.744, 7.108, 10.658], [8.252, 9.72, 12.854], [9.216, 4.729, 6.195], [3.746, 9.859, 6.661], [6.428, 7.874, 8.522], [5.076, 3.48, 6.033], [2.205, 9.547, 6.121], [0.645, 10.102, 5.965], [0.906, 2.618, 6.296], [0.977, 9.071, 8.932], [0.717, 1.18, 5.493], [4.723, 4.429, 10.214], [3.995, 2.358, 6.562], [5.842, 6.102, 6.6], [2.51, 2.918, 6.17], [4.596, 0.791, 8.944], [4.521, 1.054, 10.532], [0.59, 2.769, 7.916], [10.373, 3.712, 5.619], [2.125, 9.623, 11.332], [10.183, 8.895, 5.27], [6.024, 7.484, 13.511], [4.765, 10.499, 17.151], [4.489, 5.669, 12.561], [9.954, 5.023, 22.791], [4.717, 8.924, 20.771], [7.946, 5.253, 18.944], [10.029, 8.972, 18.708], [1.205, 0.888, 23.084], [6.454, 8.797, 24.181], [2.95, 3.55, 24.183], [6.454, 10.27, 22.792], [1.731, 5.326, 17.15], [10.051, 2.506, 20.38], [6.453, 2.298, 22.598], [1.258, 1.095, 20.783], [4.711, 6.418, 21.021], [4.702, 2.253, 24.556], [1.203, 2.258, 24.556], [4.626, 1.144, 20.936], [6.56, 2.555, 20.461], [9.953, 3.552, 24.183], [2.955, 10.273, 22.797], [9.899, 7.624, 20.41], [6.45, 3.549, 24.183], [10.11, 6.845, 16.441], [1.204, 7.506, 24.557], [9.956, 8.801, 24.185], [4.658, 10.373, 19.334], [2.954, 2.301, 22.598], [4.748, 2.818, 16.773], [4.703, 0.886, 23.083], [4.701, 6.135, 23.076], [8.204, 10.373, 19.174], [6.456, 7.547, 22.594], [4.654, 3.673, 20.868], [8.199, 2.254, 24.554], [1.138, 10.221, 19.162], [9.978, 5.999, 19.154], [2.977, 2.528, 20.551], [8.204, 7.504, 24.55], [1.203, 6.14, 23.08], [6.423, 7.77, 20.476], [1.199, 4.7, 24.61], [8.301, 1.19, 20.906], [3.093, 1.319, 18.8], [3.008, 6.352, 19.138], [4.702, 4.695, 24.604], [1.266, 5.1, 19.223], [1.207, 6.413, 20.933], [9.959, 2.303, 22.599], [2.954, 8.799, 24.183], [7.977, 4.323, 14.171], [8.106, 6.43, 20.886], [1.316, 5.974, 14.47], [8.39, 3.672, 20.296], [8.202, 4.696, 24.605], [1.305, 3.701, 20.77], [9.956, 10.273, 22.796], [10.148, 4.018, 15.57], [2.128, 2.624, 16.28], [6.452, 5.02, 22.791], [2.904, 7.807, 20.517], [1.084, 8.877, 20.678], [4.705, 7.502, 24.55], [2.952, 7.55, 22.596], [9.964, 7.552, 22.597], [10.131, 9.223, 15.603], [8.202, 6.135, 23.078], [8.166, 8.942, 20.554], [2.95, 5.023, 22.794], [8.203, 0.885, 23.083], [4.706, 9.943, 24.608], [8.202, 9.945, 24.609], [1.206, 9.949, 24.613], [4.684, 5.128, 19.461], [7.966, 9.765, 17.138], [6.492, 1.062, 19.115], [6.406, 9.743, 15.094], [6.204, 9.082, 18.725], [8.448, 3.774, 15.688], [10.493, 5.398, 11.737], [6.299, 3.922, 19.01], [3.11, 3.824, 18.783], [1.992, 8.096, 16.281], [9.894, 1.047, 18.85], [9.818, 5.461, 13.618], [8.849, 8.125, 16.814], [5.471, 7.904, 16.264], [1.229, 6.457, 16.04], [7.98, 4.773, 17.034], [6.199, 6.392, 19.013], [1.264, 10.707, 16.988], [10.547, 2.215, 16.878], [6.033, 9.5, 16.842], [8.515, 2.131, 16.155], [3.324, 2.589, 17.422], [2.928, 9.258, 19.015], [1.229, 9.53, 15.694], [8.193, 7.316, 18.072], [8.622, 1.644, 11.856], [0.138, 3.439, 18.592]]}, "run_times": ["melt and quench of 2 cells with the learned potential PET-MAD, 64 runs (170 atoms): 2,165 to 5,495 s each on 4 vCPUs (AMD EPYC, Intel Xeon).", "r²SCAN relaxation, 128 runs (170 atoms): 115 to 897 s each on 16 vCPUs (AMD EPYC, Intel Xeon).", "HSE06 single point, 4 runs (170 atoms): 672 to 1,406 s each on 16 vCPUs (AMD EPYC, Intel Xeon)."]}